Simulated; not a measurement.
{"formula": "Cs6Cd2O5", "space_group": "Cm", "property": "spin–orbit splittings at the band edges", "method": {"name": "r²SCAN with spin–orbit coupling", "program": "dft", "known_error": "In our tests on 11 semiconductors with no atom heavier than tellurium, r²SCAN's split-off energies were typically 5% under the measured ones (in Carrier and Wei, arXiv:cond-mat/0403409), while its gaps are usually too narrow, and its spin splittings have had only one test against measurement (Sakano et al., arXiv:1205.3005)."}, "notes": ["The bands, and so the gap, were made self-consistent with spin–orbit coupling, with no atom moved.", "Coordinates of k are in the reciprocal axes of the conventional cell.", "The remaining notes are on the crystal's structure and ground state.", "The gap of an oxide of Zn, Cd, In or tetravalent Sn in r²SCAN+rVV10 is often half the real one."], "values": {"r²SCAN_gap_without_the_coupling_eV": 1.86, "r²SCAN_gap_with_the_coupling_eV": 1.86, "valence_top_at": "near k = (0.5, 0, 0.08)", "conduction_bottom_at": "Γ", "valence_spin_splitting_meV": 5, "conduction_spin_splitting_meV": 0, "conduction_spin_splitting_coefficient_α_eV_Å": "under 0.05"}, "structure": {"cell": {"a": 7.449, "b": 12.664, "c": 7.402, "beta": 89.95}, "sites": [["Cs", "2a", 0, 0, 0], ["Cs", "2a", 0.3113, 0, 0.6277], ["Cs", "4b", 0.1463, 0.2871, 0.8108], ["Cs", "4b", 0.1632, 0.265, 0.3155], ["Cd", "2a", 0.4384, 0, 0.1326], ["Cd", "2a", 0.8608, 0, 0.5047], ["O", "2a", 0.6128, 0, 0.3585], ["O", "4b", 0.3232, 0.1372, 0.0235], ["O", "4b", 0.4719, 0.3565, 0.5846]], "relaxed_in": "r²SCAN+rVV10", "starting_structure": "a calculated one from the Open Quantum Materials Database"}, "ground_state": {"method": "r²SCAN+rVV10", "program": "dft", "energy_above_hull_meV_per_atom": 28, "magnetic_order": "none"}, "notes_on_the_results": {"notes": ["Without the coupling, neither edge is a threefold level that lies clear of the other bands, so no split-off energy is given.", "Spins at the valence edge: the band's two branches lie 4.7 meV apart. The edge is a valley away from the k-points at which time reversal makes them meet, so it has no linear coefficient.", "Spins at the conduction edge: the band's two branches lie within 1 meV of each other. Near Γ they have no splitting that is linear in k, or one with a coefficient under 0.05 eV Å. The fit gives about 0.011, which is too small to be resolved here."]}, "run_times": {"this_property": ["r²SCAN single point, 2 runs (13 atoms): 35 s (3×3×3 k-mesh) and 1.8 min (5×5×5 k-mesh) on 4 vCPUs (Intel Xeon).", "r²SCAN single point with band energies (13 atoms, 3×3×3 k-mesh, bands at 68 k-points): 21 s on 16 vCPUs (Intel Xeon).", "r²SCAN single point with band energies (13 atoms, 3×3×3 k-mesh, bands at 15 k-points): 50 s on 4 vCPUs (Intel Xeon).", "r²SCAN+SOC single point with band energies (13 atoms, 3×3×3 k-mesh, with a search for the band edges over many further k-points): 52 s on 16 vCPUs (Intel Xeon).", "Together these used 32 vCPU-minutes."]}}